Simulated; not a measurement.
{"formula": "CsNa3Tl2I6", "space_group": "C2/m", "property": "Bader charges", "method": {"name": "r²SCAN+rVV10, with Bader's analysis of the density", "program": "our DFT code", "known_error": "In our tests on over 100 crystals, our DFT code's and VASP's mean charges of an element differed by 0.01 e in the median, and by about 0.3 e at most, in perchlorates, where our DFT code's match a calculation with all the electrons."}, "notes": ["Sites are numbered by element in the order of the structure's list, and are given only where an element's atoms differ by 0.05 e or more.", "A Bader charge is not an oxidation state: in a salt it's usually smaller, and in an alloy it also counts how the atoms share the space.", "Our own script averages the atoms' charges, and gives any maximum of the density on a bond between two like atoms of a non-metal or metalloid to those atoms.", "The values leave out spin–orbit coupling.", "The remaining notes are on the crystal's structure and ground state.", "Without spin–orbit coupling, the gap in r²SCAN+rVV10 of a halide of Tl or Pb is typically about 10% too narrow.", "With spin–orbit coupling a gap in r²SCAN+rVV10 is usually too narrow, so it needn't be nearer the real one than the gap without."], "structure": {"cell": {"a": 21.261, "b": 4.704, "c": 9.835, "beta": 106.79}, "sites": [["Cs", "2a", 0, 0, 0], ["Na", "2c", 0, 0, 0.5], ["Na", "4i", 0.3334, 0, 0.1723], ["Tl", "4i", 0.3325, 0, 0.6692], ["I", "4i", 0.1641, 0, 0.5914], ["I", "4i", 0.1789, 0, 0.0698], ["I", "4i", 0.4911, 0, 0.2819]], "relaxed_in": "r²SCAN+rVV10", "starting_structure": "a calculated one from the Alexandria database"}, "values": {"mean_charges_e": {"Cs": 0.79, "Na": 0.87, "Tl": 0.59, "I": -0.77}, "charges_of_unlike_sites_e": {"I1": -0.72, "I2": -0.77, "I3": -0.81}, "mean_basin_volumes_Å3": {"Cs": 38.7, "Na": 10.6, "Tl": 34.8, "I": 55.0}}, "ground_state": {"method": "r²SCAN+rVV10", "program": "our DFT code", "energy_above_hull_meV_per_atom": 36, "magnetic_order": "none"}, "run_times": {"this_property": ["Our DFT code, r²SCAN+rVV10 single point with Bader charges (12 atoms, 96 k-points): 13 s on 16 vCPUs (Intel Xeon)."]}}